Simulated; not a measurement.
{"film": "Rh", "face": "Rh(100)", "precursor": "Rh(MeCp)(chd)", "co_reactants": ["O2"], "abbreviations": {"MeCpH": "1-methylcyclopentadiene, C6H8", "MeCp": "methylcyclopentadienyl, C6H7", "chd": "1,3-cyclohexadiene, C6H8", "C6H6": "benzene, C6H6"}, "about": "A calculated cycle of thermal atomic layer deposition (ALD), in growth on one face of the film itself, so it says nothing of nucleation on another material. Its values are calculated, and use a measurement only where they say so. The precursor and the process may never have been tried, and volatility wasn't calculated. * marks an adsorbed species, (g) a gas and (s) a solid. Formulas show which atoms are joined, and no multiple bonds.", "caveat": "In rev-vdW-DF2's tests of this slab with Cl, CO and an adatom, a finer k-mesh than the energies' moved an energy of adsorption by up to 0.01 eV (0.6%), a wider cell (where the site was the same) by 0.007 eV (0.4%), and more held layers by 0.02 eV (1.1%), where the percentages are of those energies' mean size.", "series": ["Thermal ALD on Rh(100) with O2, in which the metal's precursor changes", "Thermal ALD on Rh(100) from Rh(MeCp)(chd), in which the co-reactant changes", "Thermal ALD from Rh(MeCp)(chd) and O2, in which the film or its face changes"], "conditions": "Rh(MeCp)(chd) at 10 Pa for 2 s, then O2 at 100 Pa for 10 s, each followed by 5 s in vacuum.", "method": {"slab": "The slab was cut from the crystal at rev-vdW-DF2's lattice (a = 3.811 Å), and is 7.6 Å thick, with its lowest 60% of atoms held. In rev-vdW-DF2 its surface energy is 14% above that of the lowest face that was tried, (111).", "dft": "Plane-wave PAW DFT in our DFT code. Each adsorbed fragment and each step was calculated alone on a slab about 11 to 14 Å wide. Learned potentials proposed poses and paths, and rev-vdW-DF2 gave the structures and the adsorbates' harmonic vibrations. r²SCAN+rVV10, optB88-vdW and RPBE are single points on those. optB88-vdW is close kin to rev-vdW-DF2, so their agreement shows little. RPBE has no dispersion, and can leave a molecule unbound on those structures, which acts as a false barrier to its landing, so its kinetics means little for bulky precursors.", "network": "The steps were listed by rule: the loss of each ligand, the scissions of small fragments, chosen transfers of H and of ligands, and the ways to volatile products. A step outside that list may be faster. A metal complex or silane that any of our cycles doses is taken only in the pose in which it lands, even where a step makes it on the face. Some have a form that is lower by 0.2 to about 2 eV, so such a step can be far too slow. A larger ligand breaks down only by the one or two routes that a rough search with the learned potential PET-MAD found easiest, and takes H in one order. That choice matters: for one Ru precursor, adding other cycles' carbon fragments cut the growth 7 to 600 times, and the precursor's own deposition thousands of times.", "rates": "Harmonic transition-state theory, on the adsorbates' own modes less a saddle's lowest, with those under 50 cm⁻¹ raised to that, and ideal gases with their full entropy. There's no tunnelling, and equivalent paths count once. Diffusion and a molecule's landing in its adsorbed state are assumed to have no barrier. An atom joins or leaves a solid, with no barrier, as a bare adatom. On a flat face a lone one usually lies well above the solid, so the last ligand may leave more easily at a real step or island. A metal atom can also do so with one of the face's O, as at a kink, and in a further run with one halogen. Either can give etching, which may or may not be real. Where DFT's layers of a compound film's own elements, or of Al or Zn, gather into islands, atoms also pass straight between those and the solids, which can speed etching as well as growth, though a step's values are a lone adatom's. Other atoms first have to leave theirs.", "simulation": "Our own mean-field rate equations, with 15 sites a nm² and nothing fitted to measurements, ran from the clean face for up to 100 cycles. Residues can go on building up for thousands, so even a growth that isn't marked as still changing may later fall, or stop. By-products never return, one with a metal, Si or B but no C or H leaves no faster than its vapour pressure in that functional allows (where it isn't also a reactant, and the calculated solids and 100 Pa of O2 can make it up; RPBE's is often many powers of ten above the others', and can give false etching), and the face keeps its structure. In a cycle, residues stay on top and block the face, and a solid that their chemical potentials favour is only noted. The precursor was also run by itself, on the steps that all its cycles on this face share, and once more with its metal's carbides, nitrides, oxides and phosphides free to grow and one atomic layer of the film within reach. Any carbon of its own can also become graphite, with no barrier, in a third such run, and in no other. In those three its own O, and its N except on a nitride, are crowded as its other fragments are. No other solid has a surface of its own, so the model can miss the growth of an oxide that ends a real window. The cycles ended sooner only where they repeated exactly, or were very slow to integrate. Any others are marked as still changing if their deposit varied by over 5% plus 0.005 atoms a nm² in the last 30, unless they swing. A swing's mean can depend on the time steps. Bare foreign adatoms that are under 1e-20 a site name no solid, unless the face also holds islands of them, or bare carbon chains.", "crowding": "A fragment's binding weakens as in DFT's layers of it, or of one with the same two or more atoms other than H, and steeply beyond the densest, which a small cell can make too sharp for a large ligand. Any other, and NH3, is raised by the layer's spreading pressure times its van der Waals footprint, and if it's volatile by at most its binding. Any attraction in DFT's layers is left out, unless single atoms gather into islands. A gas with a calculated vapour pressure counts as volatile above 1e-4 Pa, a sharp switch that can itself start or stop the growth. Only this cycle's own layers lend their curves, so another cycle on this face may crowd the same fragment differently. A molecule that may lie on top of the layer takes almost no room, so one that evaporates slowly can pile up past a layer. A metal complex's saddle is raised as its reactants are, and any other by the mean of its two sides. There are no hydrogen bonds between unlike species, so NH3 and H2O are hindered too much. In 5678 of our rev-vdW-DF2 calculations of a fragment or a saddle in a layer of another, made after this rule was chosen, the mean rise was 0.52 eV, and 0.80 eV by this rule, whose mean error was 0.50 eV (77% of the rises' mean size). 40% of those layers were of O, CO, Cl or F, and 75% on pure metals. A full layer can jam, since a step's products need their whole size in it, which can give a false lack of growth. Growth can be very sensitive to those sizes: making one residue 7% smaller cut one cycle's a hundredfold, and giving fragments that differ only in H their own sizes, in place of one, moved some onsets by over 200 K, in several functionals alike. The model also assumes that H crowds only H, that bare metal atoms crowd only each other, that a co-reactant's own O, N, halogen, Si, B, Al or Zn species crowd only each other (but for O beside a halide or oxide precursor), and that all the rest crowd each other. In DFT's layers those groups do crowd each other. The assumption stands in for a real layer's defects and for reactions on top of it, so the groups' amounts can add up to more than a real face holds. One further run has a single group. Where a layer was calculated in two cells, and its lone fragment binds more strongly in the wider one than in the narrower, that gain is left out, as is any smaller repulsion."}, "checks_against_measurements": ["This model missed our pass mark against published processes (70% of each outcome right, and temperatures within 50 K, better than guessing their median and 75% in order). So did an earlier version, whose cases guided its changes. It ran at its own doses, on flat faces, and is fitted to no case, but wasn't built blind to any. Growth counted, self-limited or not, at any temperature that the paper tried, unless one foreign solid stayed favoured. The figures are rev-vdW-DF2's. Its new cases are too few for a pass. Of 6 processes that grew the metal, it grew it in 3, but all of those are just old cases with one more dose. In 6 that grew an oxide or a nitride, it grew no metal, but nothing else either. For 7 precursors, its temperatures of decomposition were a mean 219 K from the published ones (42% of the absolute temperature; +162 K with its sign), or 120 K (23%; +40 K) if their carbon can become graphite, against 85 K for guessing their median. Many of the published ones are only upper bounds, and one is disputed. On the old cases, which are no test of the changes, it grew the metal in 19 of the 24 that did (RPBE in 4, and rev-vdW-DF2 in 2 if every adsorbate crowds every other), and wrongly in 3 of the 11 that didn't. It was off by 78 K (16%; +58 K) in 18 lowest reported temperatures of growth, against 47 K for guessing, and by 267 K (50%; +255 K) in 8 of decomposition, or 126 K (24%; +37 K) with graphite, against 86 K. Temperatures outside 50 to 650 °C count as those ends, and without graphite 9 of the 15 precursors didn't decompose below 650 °C. Most of the processes that grew the metal burn the ligands of Ru, Rh or Ir, and none confirms the model's growth from a chloride, or of a silicide or an aluminide.", "The model also missed our pass mark on published processes for Co, Cu, Ni, Pt, W and four nitrides, with no silicide or aluminide among them. They were listed beforehand, but the model was then changed after runs on closely related cycles, and a few weren't calculated. In rev-vdW-DF2 it grew the metal in 13 of 15 that did (7 if every adsorbate crowds every other, and 4 in RPBE), though two of those were only a Cu precursor's own decomposition. The count stayed at 13 until more of nitrogen's steps were added, which made it 14, but that came after these results had been seen, so the gain is no test. It grew the metal in just 2 of 12 more that had been set aside as poorer tests. It grew a conducting nitride in 2 of 10 that did, and only from 450 °C. Of 28 that gave an oxide, another nitride or nothing, it wrongly grew the conductor in 11 (4 with that crowding), and nothing in 14. With O₂ or O₃ as the only co-reactant, all 12 processes of Co, Cu, Ni and W really gave oxides, but it gave the metal in 7. It was off by a mean 122 K (23% of the absolute temperature; +89 K with its sign) in 11 lowest reported temperatures of growth, most of all on the nitrides, against 79 K for guessing their median. In 11 temperatures of decomposition, many only bounds and none on Cu or Ni, it was off by 264 K (51%; +264 K), or 135 K (26%; +84 K) with graphite, against 66 K. Those figures count as 650 °C the 2 that didn't grow below that, and the 7 that didn't decompose (1 with graphite).", "Against the tabulated enthalpies of 26 whole reactions of 12 precursors (halides, carbonyls and RuO₄), for each molecule of precursor, the mean absolute error was 1.57 eV (47% of the mean size) in rev-vdW-DF2, 1.59 (47%) in r²SCAN+rVV10, 1.94 (57%) in optB88-vdW and 1.76 (52%) in RPBE. Every one was too far uphill in every method, so the methods' spread doesn't show this error. VASP repeated three of them in all but RPBE, and was a further 0.05 to 0.36 eV uphill (2% to 13% of the error). In rev-vdW-DF2, 93 differences between them of over 0.3 eV (5.1 on average) were 15% off, and 95% had the right sign. So rev-vdW-DF2 missed our pass mark (0.5 eV and 15%). For 3 that burn two precursors' ligands, the mean absolute error was 5.53 eV (8.9% of the mean size) in rev-vdW-DF2, 4.46 (7.1%) in r²SCAN+rVV10, 5.67 (9.1%) in optB88-vdW and 4.88 (7.8%) in RPBE. So rev-vdW-DF2 missed our pass mark (the same).", "Against 15 barriers of small molecules on Ru, Rh, Ir and NiAl, derived from measurements (three are those of functionals that match molecular beams, one of them RPBE), the mean absolute error was 0.41 eV (46% of the mean size) in rev-vdW-DF2, 0.50 (55%) in r²SCAN+rVV10, 0.35 (39%) in optB88-vdW and 0.16 (18%) in RPBE. On average rev-vdW-DF2 put the 7 from the gas 0.56 eV (77%) too low, the 5 splittings on the surface 0.29 eV (31%) too low and the 3 recombinations 0.28 eV (22%) too high. In rev-vdW-DF2, 29 differences between them of over 0.2 eV (0.87 on average) were 58% off, and 86% had the right sign. So rev-vdW-DF2 missed our pass mark (0.2 eV and 25%, with differences under 50% off and 85% right in sign). RPBE met it. Trends between faces are barely tested. No measured case had a halogen, a precursor or a large ligand, or was on Mo or a silicide.", "Against 9 binding energies of H, O and small molecules on Ru, Rh and Ir, derived from measurements, the mean absolute error was 0.33 eV (29% of the mean size) in rev-vdW-DF2, 0.49 (43%) in r²SCAN+rVV10, 0.33 (29%) in optB88-vdW and 0.29 (25%) in RPBE. In rev-vdW-DF2, all of them were too strong. RPBE's error is mostly that of NH₃ and two alkanes, which it binds too weakly or not at all. In rev-vdW-DF2, 7 differences between them of over 0.2 eV (0.61 on average) were 25% off, and 100% had the right sign. So rev-vdW-DF2 missed our pass mark (0.2 eV and 25%, with differences under 50% off and 85% right in sign). Trends between faces are barely tested. No measured case had a halogen, a precursor or a large ligand, or was on Mo or a compound."], "this_network": {"fragments": 135, "steps": {"with a saddle": 227, "with no saddle on their lowest proposed path": 1, "with an estimated top": 5}, "layers": 12}, "how_steps_are_given": "Each functional's list is the reaction energy and the barrier (electronic, in eV), and log10 of the rate constant per second at 200, 300 and 400 °C. All are for the bare face, and count from reactants that lie apart, so crowding changes them. A rate is the constant times each reactant's coverage, and a landing's is for one site at its dose's pressure. The bonds and the prefactor are rev-vdW-DF2's, and the prefactor goes with the electronic barrier at 300 °C. The lists of fastest steps rank only scissions, chosen transfers and desorption, and not additions or most other reverse steps, which may be faster.", "cycle": {"simulation": "rev-vdW-DF2's at 300 °C", "outcome": "self-limited growth", "its last cycle's balance for each Rh atom, to two figures, without traces but with side reactions, which an endless supply of gas can make huge": "Rh(MeCp)(chd)(g) + 8 O2(g) → Rh(s) + C6H6(g) + 6 CO2(g) + 0.057 CO(g) + 0.56 H2(g) + 4 H2O(g)", "route": "One closed route along that cycle's net flows, for one unit of Rh. Others run beside it, so its net reaction needn't be the balance.", "net": {"reaction": "Rh(MeCp)(chd)(g) + 33/4 O2(g) → Rh(s) + C6H6(g) + 6 CO2(g) + 9/2 H2O(g)", "electronic energy, and free energy at 200, 300 and 400 °C with each gas at 1 bar, in eV": {"rev-vdW-DF2": [-34.84, -36.05, -36.34, -36.63], "r²SCAN+rVV10": [-34.45, -35.66, -35.95, -36.24], "optB88-vdW": [-34.94, -36.15, -36.44, -36.74], "RPBE": [-34.43, -35.64, -35.93, -36.23]}, "agreement": "The functionals agree on the sign at 300 °C, where they differ by up to 0.51 eV, or 1% of its mean size.", "by_other_methods": {"about": "Enthalpy at 298 K, partly from measurement. The gases and the solid's free atoms are in each method, in Gaussians, with rev-vdW-DF2's vibrations. The atoms condense by their elements' measured enthalpies of sublimation (CRC Handbook, 2000), and a compound forms from its elements in rev-vdW-DF2. It has no spin–orbit coupling, whose lowering of a heavy atom would put deposition further downhill. No rate or simulation uses it. Against the tabulated enthalpies of 12 reductions of gaseous halides and oxides by H₂, the mean absolute error was 0.46 eV (20% of the mean size) in ωB97M-V, 0.55 (23%) in ωB97M(2) and 0.35 (15%) in CCSD(T). So ωB97M-V missed our pass mark (0.5 eV and 15%). On the 26 reactions by which the slabs' methods were checked, the mean absolute error was 0.72 eV (21% of the mean size) in ωB97M-V, 0.85 (25%) in ωB97M(2) and 0.32 (9.4%) in CCSD(T). On the 3 that burn ligands, the mean absolute error was 1.68 eV (2.7% of the mean size) in ωB97M-V, 1.68 (2.7%) in ωB97M(2) and 0.32 (2.1%) in CCSD(T) (on the 1 that gave a value). No scored case had Rh or Ir.", "enthalpy_at_25_°C_eV": {"CCSD(T)": -36.78, "ωB97M-V": -36.63, "ωB97M(2)": -36.05}}}, "doses": [{"dose": "Rh(MeCp)(chd)", "sum": "Rh(MeCp)(chd)(g) + 7/2 O* → Rh(s) + C6H6(g) + CCHCHCC* + 7/2 H2O(g) + C*", "steps": [{"step": "Rh(MeCp)(chd)(g) → Rh(MeCp)(chd)*", "rev-vdW-DF2": [-1.75, 0.0, 3.7, 3.7, 3.6], "r²SCAN+rVV10": [-2.19, 0.0, 3.7, 3.7, 3.6], "optB88-vdW": [-1.73, 0.0, 3.7, 3.7, 3.6], "RPBE": [0.17, 0.17, -2.4, -2.0, -1.7]}, {"step": "Rh(MeCp)(chd)* + O* → Rh(cyclo[CH2CHCHCHCHCH])(MeCp)* + OH*", "rev-vdW-DF2": [-3.08, 0.0, 13.0, 13.1, 13.1], "r²SCAN+rVV10": [-3.39, 0.0, 13.0, 13.1, 13.1], "optB88-vdW": [-3.02, 0.0, 13.0, 13.1, 13.1], "RPBE": [-1.93, 0.11, 12.9, 12.8, 12.7], "bonds_at_the_saddle": "C–H 1.33 Å, H–O 1.25 Å", "log10_prefactor": 13.1}, {"step": "Rh(cyclo[CH2CHCHCHCHCH])(MeCp)* → Rh(MeCp)* + cyclo[CH2CHCHCHCHCH]*", "rev-vdW-DF2": [-0.47, 0.36, 8.8, 9.5, 9.9], "r²SCAN+rVV10": [-0.52, 0.36, 8.9, 9.5, 9.9], "optB88-vdW": [-0.45, 0.39, 8.5, 9.2, 9.7], "RPBE": [-0.37, 0.55, 6.8, 7.8, 8.5], "bonds_at_the_saddle": "Rh–C 3.17 Å", "log10_prefactor": 12.6}, {"step": "Rh(MeCp)* → Rh* + (MeCp)*", "rev-vdW-DF2": [-0.16, 0.19, 10.8, 11.1, 11.4], "r²SCAN+rVV10": [-0.11, 0.2, 10.6, 11.0, 11.3], "optB88-vdW": [-0.19, 0.15, 11.1, 11.4, 11.6], "RPBE": [-0.29, 0.16, 11.1, 11.4, 11.6], "bonds_at_the_saddle": "Rh–C 3.10 Å", "log10_prefactor": 12.8}, {"step": "cyclo[CH2CHCHCHCHCH]* → C6H6* + H*", "rev-vdW-DF2": [-0.82, 0.22, 10.7, 11.0, 11.2], "r²SCAN+rVV10": [-0.93, 0.18, 11.1, 11.3, 11.5], "optB88-vdW": [-0.77, 0.28, 10.1, 10.5, 10.8], "RPBE": [-0.71, 0.29, 10.0, 10.4, 10.7], "bonds_at_the_saddle": "C–H 1.22 Å", "log10_prefactor": 12.9}, {"step": "(MeCp)* → cyclo[C(CH2)CHCHCHCH]* + H*", "rev-vdW-DF2": [-0.33, 0.34, 10.0, 10.4, 10.7], "r²SCAN+rVV10": [-0.43, 0.3, 10.4, 10.8, 11.0], "optB88-vdW": [-0.29, 0.41, 9.2, 9.8, 10.2], "RPBE": [-0.19, 0.46, 8.7, 9.4, 9.8], "bonds_at_the_saddle": "C–H 1.42 Å", "log10_prefactor": 13.4}, {"step": "cyclo[C(CH2)CHCHCHCH]* → cyclo[C(CH)CHCHCHCH]* + H*", "rev-vdW-DF2": [0.28, 0.84, 5.6, 6.9, 7.8], "r²SCAN+rVV10": [0.23, 0.83, 5.7, 6.9, 7.8], "optB88-vdW": [0.39, 0.95, 4.4, 5.9, 7.0], "RPBE": [0.46, 1.0, 3.9, 5.4, 6.6], "bonds_at_the_saddle": "C–H 1.64 Å", "log10_prefactor": 14.3}, {"step": "C6H6* → C6H6(g)", "rev-vdW-DF2": [2.91, 2.91, -13.9, -8.6, -4.8], "r²SCAN+rVV10": [3.36, 3.36, -18.7, -12.5, -8.2], "optB88-vdW": [2.76, 2.76, -12.3, -7.2, -3.7], "RPBE": [1.21, 1.21, 4.2, 6.4, 7.9], "log10_prefactor": 17.0}, {"step": "cyclo[C(CH)CHCHCHCH]* → cyclo[C(C)CHCHCHCH]* + H*", "rev-vdW-DF2": [-0.06, 0.57, 8.4, 9.2, 9.9], "r²SCAN+rVV10": [-0.17, 0.51, 8.9, 9.7, 10.3], "optB88-vdW": [0.02, 0.64, 7.6, 8.6, 9.3], "RPBE": [0.0, 0.62, 7.8, 8.7, 9.4], "bonds_at_the_saddle": "C–H 1.56 Å", "log10_prefactor": 14.2}, {"step": "cyclo[C(C)CHCHCHCH]* → CHCHCHCHCC*", "rev-vdW-DF2": [0.12, 0.81, 4.8, 6.3, 7.3], "r²SCAN+rVV10": [0.04, 0.8, 4.9, 6.3, 7.4], "optB88-vdW": [0.1, 0.83, 4.6, 6.1, 7.1], "RPBE": [0.13, 0.82, 4.7, 6.2, 7.2], "bonds_at_the_saddle": "C–C 1.96 Å", "log10_prefactor": 13.4}, {"step": "CHCHCHCHCC* → CCHCHCHCC* + H*", "rev-vdW-DF2": [-0.1, 0.63, 8.2, 9.2, 9.8], "r²SCAN+rVV10": [-0.1, 0.61, 8.5, 9.4, 10.0], "optB88-vdW": [-0.06, 0.76, 6.9, 8.0, 8.9], "RPBE": [-0.23, 0.72, 7.3, 8.4, 9.2], "bonds_at_the_saddle": "C–H 1.54 Å", "log10_prefactor": 14.7}, {"step": "CCHCHCHCC* → CCCHCHCC* + H*", "rev-vdW-DF2": [-0.16, 0.51, 8.7, 9.4, 9.9], "r²SCAN+rVV10": [-0.34, 0.38, 10.0, 10.5, 10.9], "optB88-vdW": [-0.03, 0.66, 7.1, 8.1, 8.8], "RPBE": [0.14, 0.81, 5.5, 6.7, 7.6], "bonds_at_the_saddle": "C–H 1.55 Å", "log10_prefactor": 13.9}, {"step": "CCCHCHCC* → CCHCHCC* + C*", "rev-vdW-DF2": [-0.12, 1.32, 0.1, 2.5, 4.2], "r²SCAN+rVV10": [-0.11, 1.41, -0.8, 1.7, 3.5], "optB88-vdW": [-0.09, 1.33, 0.0, 2.4, 4.1], "RPBE": [-0.21, 1.23, 1.1, 3.3, 4.9], "bonds_at_the_saddle": "C–C 1.92 Å", "log10_prefactor": 14.1}, {"step": "Rh* → Rh(s)", "reaction_energy_eV": {"rev-vdW-DF2": -0.83, "r²SCAN+rVV10": -0.84, "optB88-vdW": -0.76, "RPBE": -0.67}}, {"step": "2 OH* → H2O* + O*", "times": "7/2", "rev-vdW-DF2": [0.34, 0.34, 9.6, 10.1, 10.4], "r²SCAN+rVV10": [0.41, 0.41, 8.8, 9.4, 9.9], "optB88-vdW": [0.37, 0.37, 9.5, 10.0, 10.3], "RPBE": [0.29, 0.29, 9.6, 10.1, 10.4], "bonds_at_the_saddle": "O–H 1.03 Å, H–O 1.56 Å", "log10_prefactor": 13.1}, {"step": "H2O* → H2O(g)", "times": "7/2", "rev-vdW-DF2": [0.52, 0.52, 9.7, 10.5, 11.0], "r²SCAN+rVV10": [0.65, 0.65, 8.3, 9.3, 10.0], "optB88-vdW": [0.53, 0.53, 9.6, 10.4, 10.9], "RPBE": [0.12, 0.12, 13.0, 13.1, 13.1], "log10_prefactor": 15.0}, {"step": "H* + O* → OH*", "times": "6", "rev-vdW-DF2": [-0.03, 0.83, 4.2, 5.7, 6.7], "r²SCAN+rVV10": [0.03, 0.97, 2.7, 4.4, 5.6], "optB88-vdW": [-0.06, 0.85, 3.9, 5.5, 6.5], "RPBE": [-0.17, 0.78, 4.7, 6.1, 7.1], "bonds_at_the_saddle": "O–H 1.44 Å", "log10_prefactor": 13.0}]}, {"dose": "O2", "sum": "CCHCHCC* + 33/4 O2(g) + C* → 6 CO2(g) + H2O(g) + 7/2 O*", "steps": [{"step": "CCHCHCC* → CCHCHC* + C*", "rev-vdW-DF2": [-1.08, 0.86, 3.5, 5.0, 6.1], "r²SCAN+rVV10": [-1.31, 0.79, 4.2, 5.6, 6.6], "optB88-vdW": [-0.9, 0.99, 2.1, 3.8, 5.1], "RPBE": [-0.89, 0.99, 2.1, 3.9, 5.1], "bonds_at_the_saddle": "C–C 1.81 Å", "log10_prefactor": 12.5}, {"step": "CCHCHC* → CHCHC* + C*", "rev-vdW-DF2": [0.09, 1.32, -0.6, 1.8, 3.5], "r²SCAN+rVV10": [-0.02, 1.3, -0.4, 1.9, 3.6], "optB88-vdW": [0.11, 1.35, -0.9, 1.6, 3.3], "RPBE": [0.13, 1.38, -1.2, 1.3, 3.0], "bonds_at_the_saddle": "C–C 1.78 Å", "log10_prefactor": 13.4}, {"step": "CHCHC* → C2H2* + C*", "rev-vdW-DF2": [-1.18, 0.28, 10.6, 11.0, 11.3], "r²SCAN+rVV10": [-1.29, 0.26, 10.9, 11.2, 11.5], "optB88-vdW": [-1.09, 0.41, 9.1, 9.8, 10.3], "RPBE": [-1.07, 0.4, 9.3, 10.0, 10.4], "bonds_at_the_saddle": "C–C 1.74 Å", "log10_prefactor": 13.5}, {"step": "O2(g) → O2*", "times": "33/4", "rev-vdW-DF2": [-1.94, 0.0, 5.2, 5.1, 5.1], "r²SCAN+rVV10": [-1.91, 0.0, 5.2, 5.1, 5.1], "optB88-vdW": [-1.97, 0.0, 5.2, 5.1, 5.1], "RPBE": [-1.27, 0.0, 5.2, 5.1, 5.1]}, {"step": "C2H2* → CHC* + H*", "rev-vdW-DF2": [0.09, 0.79, 6.3, 7.5, 8.4], "r²SCAN+rVV10": [-0.01, 0.75, 6.7, 7.9, 8.7], "optB88-vdW": [0.17, 0.86, 5.4, 6.9, 7.9], "RPBE": [0.16, 0.84, 5.7, 7.1, 8.1], "bonds_at_the_saddle": "C–H 1.54 Å", "log10_prefactor": 14.5}, {"step": "O2* → 2 O*, with no saddle by assumption", "times": "33/4", "note": "Many starts of O2* fell apart as they relaxed on the learned potential PET-MAD, so the simulation lets it split and rejoin with no saddle, beside any path that has one. DFT didn't test that.", "reaction_energy_eV": {"rev-vdW-DF2": -2.43, "r²SCAN+rVV10": -2.73, "optB88-vdW": -2.43, "RPBE": -2.09}}, {"step": "CHC* + O* → C2* + OH*", "rev-vdW-DF2": [0.81, 1.2, 0.8, 2.8, 4.2], "r²SCAN+rVV10": [0.76, 1.28, -0.1, 2.1, 3.6], "optB88-vdW": [0.76, 1.23, 0.5, 2.5, 4.0], "RPBE": [0.73, 1.21, 0.7, 2.7, 4.2], "bonds_at_the_saddle": "C–H 1.35 Å, H–O 1.28 Å", "log10_prefactor": 13.4}, {"step": "C2* + O* → CCO*", "rev-vdW-DF2": [-1.03, 1.5, -3.6, -0.9, 1.0], "r²SCAN+rVV10": [-0.8, 1.73, -6.1, -2.9, -0.7], "optB88-vdW": [-1.02, 1.52, -3.9, -1.1, 0.8], "RPBE": [-1.4, 1.43, -2.9, -0.3, 1.6], "bonds_at_the_saddle": "C–O 1.90 Å", "log10_prefactor": 12.3}, {"step": "CCO* → CO* + C*", "rev-vdW-DF2": [-1.09, 0.42, 8.6, 9.3, 9.8], "r²SCAN+rVV10": [-1.26, 0.38, 9.1, 9.7, 10.1], "optB88-vdW": [-1.02, 0.51, 7.6, 8.5, 9.1], "RPBE": [-0.99, 0.48, 8.0, 8.8, 9.4], "bonds_at_the_saddle": "C–C 1.69 Å", "log10_prefactor": 13.0}, {"step": "2 OH* → H2O* + O*", "values": "as above"}, {"step": "H2O* → H2O(g)", "values": "as above"}, {"step": "C* + O* → CO*", "times": "5", "rev-vdW-DF2": [-0.24, 1.76, -6.1, -2.8, -0.5], "r²SCAN+rVV10": [-0.05, 1.95, -8.1, -4.5, -2.0], "optB88-vdW": [-0.37, 1.76, -6.1, -2.8, -0.5], "RPBE": [-0.64, 1.67, -5.1, -2.0, 0.2], "bonds_at_the_saddle": "C–O 1.87 Å", "log10_prefactor": 12.6}, {"step": "CO* + O* → CO2*", "times": "6", "rev-vdW-DF2": [0.68, 0.94, 2.1, 3.9, 5.1], "r²SCAN+rVV10": [0.67, 1.07, 0.8, 2.8, 4.1], "optB88-vdW": [0.71, 0.95, 2.0, 3.8, 5.0], "RPBE": [0.76, 0.96, 2.0, 3.7, 5.0], "bonds_at_the_saddle": "O–C 1.75 Å", "log10_prefactor": 12.1}, {"step": "CO2* → CO2(g)", "times": "6", "rev-vdW-DF2": [0.43, 0.43, 11.8, 12.6, 13.1], "r²SCAN+rVV10": [0.75, 0.75, 8.4, 9.8, 10.7], "optB88-vdW": [0.4, 0.4, 12.2, 12.9, 13.1], "RPBE": [-0.47, 0.0, 13.0, 13.1, 13.1], "log10_prefactor": 16.4}, {"step": "H* + O* → OH*", "values": "as above"}]}]}, "competing_reactions": {"fastest_steps_of_each_reactant_and_ligand": {"Rh(MeCp)(chd)*": [{"step": "Rh(MeCp)(chd)* + O* → Rh(cyclo[CH2CHCHCHCHCH])(MeCp)* + OH*", "values": "as above"}, {"step": "Rh(MeCp)(chd)* + H* → Rh(chd)* + MeCpH*", "note": "Its top isn't a converged saddle, but is held where a learned potential's was.", "rev-vdW-DF2": [-2.19, 0.21, 10.7, 11.0, 11.3], "r²SCAN+rVV10": [-2.38, 0.22, 10.5, 10.9, 11.2], "optB88-vdW": [-2.2, 0.23, 10.4, 10.8, 11.1], "RPBE": [-1.29, 0.27, 10.0, 10.5, 10.8], "log10_prefactor": 12.8}, {"step": "Rh(MeCp)(chd)* → Rh(cyclo[C(CH2)CHCHCHCH])(chd)* + H*", "rev-vdW-DF2": [-3.13, 0.34, 10.1, 10.6, 10.9], "r²SCAN+rVV10": [-3.48, 0.31, 10.4, 10.8, 11.1], "optB88-vdW": [-3.04, 0.42, 9.2, 9.8, 10.3], "RPBE": [-1.87, 0.43, 9.1, 9.8, 10.2], "bonds_at_the_saddle": "C–H 1.41 Å", "log10_prefactor": 13.6}, {"step": "Rh(MeCp)(chd)* → Rh(MeCp)(chd)(g)", "rev-vdW-DF2": [1.75, 1.75, -1.3, 1.9, 4.2], "r²SCAN+rVV10": [2.19, 2.19, -6.0, -2.0, 0.8], "optB88-vdW": [1.73, 1.73, -1.1, 2.1, 4.3], "RPBE": [-0.17, 0.0, 13.0, 13.1, 13.1], "log10_prefactor": 17.3}], "O2*": [{"step": "O2* → 2 O*", "rev-vdW-DF2": [-2.43, 0.05, 12.0, 12.1, 12.1], "r²SCAN+rVV10": [-2.73, 0.03, 12.1, 12.2, 12.2], "optB88-vdW": [-2.43, 0.04, 12.0, 12.1, 12.1], "RPBE": [-2.09, 0.08, 11.7, 11.8, 11.9], "bonds_at_the_saddle": "O–O 1.38 Å", "log10_prefactor": 12.5}, {"step": "O2* → O2(g)", "rev-vdW-DF2": [1.94, 1.94, -3.6, -0.2, 2.2], "r²SCAN+rVV10": [1.91, 1.91, -3.3, 0.1, 2.5], "optB88-vdW": [1.97, 1.97, -4.0, -0.4, 2.0], "RPBE": [1.27, 1.27, 3.4, 5.7, 7.2], "log10_prefactor": 16.9}], "(MeCp)*": [{"step": "(MeCp)* → cyclo[C(CH2)CHCHCHCH]* + H*", "values": "as above"}, {"step": "(MeCp)* + O* → cyclo[C(CH2)CHCHCHCH]* + OH*", "rev-vdW-DF2": [-0.36, 0.75, 5.2, 6.4, 7.2], "r²SCAN+rVV10": [-0.4, 0.8, 4.7, 5.9, 6.8], "optB88-vdW": [-0.36, 0.82, 4.5, 5.8, 6.7], "RPBE": [-0.36, 0.84, 4.2, 5.5, 6.5], "bonds_at_the_saddle": "C–H 1.44 Å, H–O 1.43 Å", "log10_prefactor": 13.0}], "chd*": [{"step": "chd* → cyclo[CH2CHCHCHCHCH]* + H*", "rev-vdW-DF2": [-0.64, 0.18, 12.1, 12.3, 12.4], "r²SCAN+rVV10": [-0.72, 0.16, 12.3, 12.5, 12.6], "optB88-vdW": [-0.59, 0.25, 11.3, 11.6, 11.9], "RPBE": [-0.49, 0.29, 10.9, 11.3, 11.6], "bonds_at_the_saddle": "C–H 1.44 Å", "log10_prefactor": 13.9}, {"step": "chd* → chd(g)", "rev-vdW-DF2": [2.68, 2.68, -10.4, -5.4, -2.0], "r²SCAN+rVV10": [3.12, 3.12, -15.1, -9.3, -5.3], "optB88-vdW": [2.59, 2.59, -9.4, -4.6, -1.3], "RPBE": [1.02, 1.02, 7.3, 9.2, 10.5], "log10_prefactor": 18.1}]}, "the_precursor_alone": {"about": "One dose and purge of the precursor on the clean face at 400 °C, in rev-vdW-DF2's simulation.", "gases_given_off_less_taken_up_per_nm2": {"H2(g)": 8.6, "Rh(MeCp)(chd)(g)": -1.8, "C6H6(g)": 1.3, "cyclo[C(CH2)CHCHCHCH](g)": 0.0056}, "left_on_each_nm2": {"C*": 8.9, "CCHCHCC*": 0.71, "CCHCHC*": 0.19, "CCCHCHCC*": 0.07}, "one_of_its_routes": "Rh(MeCp)(chd)(g) → Rh(s) + C6H6(g) + CCHCHCC* + 7/2 H2(g) + C*", "steps": [{"step": "Rh(MeCp)(chd)(g) → Rh(MeCp)(chd)*", "values": "as above"}, {"step": "Rh(MeCp)(chd)* → Rh(cyclo[C(CH2)CHCHCHCH])(chd)* + H*", "values": "as above"}, {"step": "Rh(cyclo[C(CH2)CHCHCHCH])(chd)* → Rh(chd)* + cyclo[C(CH2)CHCHCHCH]*", "rev-vdW-DF2": [-0.13, 0.19, 10.6, 10.9, 11.1], "r²SCAN+rVV10": [-0.15, 0.13, 11.1, 11.4, 11.5], "optB88-vdW": [-0.15, 0.21, 10.3, 10.7, 10.9], "RPBE": [-0.26, 0.21, 10.4, 10.7, 10.9], "bonds_at_the_saddle": "Rh–C 2.87 Å", "log10_prefactor": 12.5}, {"step": "Rh(chd)* → Rh(cyclo[CH2CHCHCHCHCH])* + H*", "rev-vdW-DF2": [-0.57, 0.77, 5.8, 7.1, 8.0], "r²SCAN+rVV10": [-0.71, 0.79, 5.7, 7.0, 7.9], "optB88-vdW": [-0.49, 0.83, 5.2, 6.6, 7.6], "RPBE": [-0.19, 0.74, 6.2, 7.4, 8.3], "bonds_at_the_saddle": "C–H 1.45 Å", "log10_prefactor": 13.9}, {"step": "Rh(cyclo[CH2CHCHCHCHCH])* → Rh* + cyclo[CH2CHCHCHCHCH]*", "rev-vdW-DF2": [-0.18, 0.28, 9.4, 10.0, 10.4], "r²SCAN+rVV10": [-0.13, 0.3, 9.2, 9.8, 10.2], "optB88-vdW": [-0.21, 0.25, 9.7, 10.2, 10.6], "RPBE": [-0.29, 0.24, 9.8, 10.3, 10.7], "bonds_at_the_saddle": "Rh–C 3.33 Å", "log10_prefactor": 12.4}, {"step": "cyclo[CH2CHCHCHCHCH]* → C6H6* + H*", "values": "as above"}, {"step": "cyclo[C(CH2)CHCHCHCH]* → cyclo[C(CH)CHCHCHCH]* + H*", "values": "as above"}, {"step": "C6H6* → C6H6(g)", "values": "as above"}, {"step": "cyclo[C(CH)CHCHCHCH]* → cyclo[C(C)CHCHCHCH]* + H*", "values": "as above"}, {"step": "cyclo[C(C)CHCHCHCH]* → CHCHCHCHCC*", "values": "as above"}, {"step": "CHCHCHCHCC* → CCHCHCHCC* + H*", "values": "as above"}, {"step": "CCHCHCHCC* → CCCHCHCC* + H*", "values": "as above"}, {"step": "CCCHCHCC* → CCHCHCC* + C*", "values": "as above"}, {"step": "2 H* → H2*, with no saddle by assumption", "times": "7/2", "note": "Many starts of H2* fell apart as they relaxed on the learned potential PET-MAD, so the simulation lets it split and rejoin with no saddle, beside any path that has one. DFT didn't test that.", "reaction_energy_eV": {"rev-vdW-DF2": 0.99, "r²SCAN+rVV10": 1.2, "optB88-vdW": 0.89, "RPBE": 0.8}}, {"step": "H2* → H2(g)", "times": "7/2", "rev-vdW-DF2": [0.05, 0.05, 11.3, 11.2, 11.2], "r²SCAN+rVV10": [0.08, 0.08, 11.0, 11.0, 11.0], "optB88-vdW": [0.07, 0.07, 11.1, 11.1, 11.1], "RPBE": [-0.05, 0.0, 12.4, 12.1, 11.9], "log10_prefactor": 11.7}, {"step": "Rh* → Rh(s)", "values": "as above"}]}, "by_thermodynamics": {"about": "Each reactant's most favourable overall reaction by itself or with the film, whatever its rate, among the calculated solids and this network's gases, by rev-vdW-DF2's free energy at 300 °C.", "Rh(MeCp)(chd)": {"reaction": "Rh(MeCp)(chd)(g) → Rh(s) + 33/4 C(s) + 15/4 CH4(g)", "electronic energy, and free energy at 200, 300 and 400 °C with each gas at 1 bar, in eV": {"rev-vdW-DF2": [-4.95, -6.7, -7.03, -7.34], "r²SCAN+rVV10": [-5.11, -6.86, -7.19, -7.49], "optB88-vdW": [-5.15, -6.9, -7.22, -7.53], "RPBE": [-4.02, -5.77, -6.1, -6.41]}, "agreement": "The functionals agree on the sign at 300 °C, where they differ by up to 1.12 eV, or 16% of its mean size."}, "O2": {"reaction": "Rh(s) + O2(g) → RhO2(s)", "electronic energy, and free energy at 200, 300 and 400 °C with each gas at 1 bar, in eV": {"rev-vdW-DF2": [-2.83, -1.84, -1.65, -1.45], "r²SCAN+rVV10": [-3.03, -2.04, -1.85, -1.66], "optB88-vdW": [-3.05, -2.07, -1.87, -1.68], "RPBE": [-1.83, -0.85, -0.65, -0.46]}, "agreement": "The functionals agree on the sign at 300 °C, where they differ by up to 1.22 eV, or 81% of its mean size."}}, "decomposition_in_the_gas": {"method": "Single points in Gaussian bases in our DFT code, on PBE0-D3(BJ) structures, for the single steps that a search with the learned potential OrbMol-v2 found likeliest. Saddles have transition-state theory's rates, and bonds that break without one a ceiling, from rejoining at every collision. The rates are for 10 Pa of the vapour in 100 Pa of N2, and are forward ones alone, so less is lost where the products rejoin. Surfaces, chains and routes of several steps aren't counted, and can be far faster. Against 5 measured rates of silanes' and aluminium alkyls' eliminations at high pressure, the rates were off by a mean factor of 18.1 in ωB97M-V, 19.8 in PBE0-D3(BJ) and 86.0 in r²SCAN-D4. As free-energy barriers, in ωB97M-V, 8 differences between them of over 0.2 eV (0.68 on average) were 29% off, and 100% had the right sign. So ωB97M-V missed our pass mark (tenfold, with differences under 50% off and 85% right in sign). No transition metal's rate was checked, nor the slowing at low pressure. These rates aren't in the simulation.", "Rh(MeCp)(chd)": {"fastest_at_400_°C": "Rh(MeCp)(chd) → Rh(MeCp) + chd", "doubts": ["A cyclic diene can pass its hydrogens to the metal and on to another ligand, or lose them as H2, in several steps, which the total lacks.", "Some of these results are doubtful; see the notes after them."], "log10 of a ceiling on the calculated channels' forward rate per second at 200, 300 and 400 °C": {"ωB97M-V": [-13.5, -7.5, -3.3], "PBE0-D3(BJ)": [-15.7, -9.3, -4.8], "r²SCAN-D4": [-18.0, -11.2, -6.4], "ωB97M(2)": [-20.7, -13.4, -8.3], "CCSD(T)": [-19.2, -12.2, -7.3]}, "notes_on_the_results": {"doubts": ["The fastest channel, Rh(MeCp)(chd) → Rh(MeCp) + chd, needs a change of spin, so its real rate may be lower by many powers of ten.", "ωB97M-V's energy of Rh(MeCp)(chd) → Rh(MeCp) + chd is 52 kJ/mol below CCSD(T)'s 373 (both electronic), so the main value is unsure."]}}, "O2": {"fastest_at_400_°C": "O2 → 2 O", "log10 of a ceiling on the calculated channels' forward rate per second at 200, 300 and 400 °C": {"ωB97M-V": [-48.3, -38.7, -32.0], "PBE0-D3(BJ)": [-49.1, -39.4, -32.5], "r²SCAN-D4": [-51.4, -41.2, -34.1], "ωB97M(2)": [-47.9, -38.4, -31.7], "CCSD(T)": [-45.8, -36.6, -30.2]}}}}, "simulated_growth": {"about": "Simulated every 25 °C. Growth is the metal's atoms a nm² in the last cycle, and counts from 0.15. It's unlimited, as in chemical vapour deposition, if it's over 30 or if a dose of the precursor by itself still deposits over a quarter as much after 200 to 1,900 s of it, on the shared steps, which lack any traps or routes that this cycle's add. That deposit may then still be changing, by tenfold or more. What one reactant deposits otherwise is named at about that share, and etching is a net loss of the metal. Such rates assume an endless supply of gas. Self-limited growth needn't be saturated, since the cycle may clear the residues that stop a reactant by itself. A window is where growth is self-limited, the metal's share of the deposit is within 9 at.% of the film's, the precursor doesn't go on depositing with its residues, and no foreign solid is named. One is named only if it's favoured at the end of every dose (in unlimited growth, of the precursor's), among the elements and the incomplete set of compounds, nearly all binary, that were calculated. The face also has to hold over one atom a nm² of each of its foreign elements, even if only in whole ligands, so a solid may be favoured within a window too. Of several, the one that gains most for each of its atoms is named, though another may be more stable. Where the cycles swing, and no solid passes that test in all of them, one that passes it in over half of them is named. All four functionals put every checked deposition from a halide, a carbonyl or RuO4 too far uphill, by about half of its enthalpy's mean size, so a lack of growth, or etching, may be false even where they agree.", "doubt": "The precursor's carbon has no sink in the model's main runs, so any that stays shuts the face, and limits the growth by assumption. A lack of deposition by the precursor alone, or a window's upper end, is therefore no sign that it's stable. In the other limit, if its carbon can also become graphite with no barrier, which may be too easy, the precursor alone first goes on depositing at 275 °C in rev-vdW-DF2. Only bare C atoms and chains become graphite, so any other fragments can jam the face, and delay that by over 100 K. RhO2 leaves as fast as its vapour pressure in the model allows at 350 to 425 °C in RPBE. That rate is an upper bound, and the pressure can be several powers of ten off, so any etching, onset or end of growth there is unsure. At 225 °C in r²SCAN+rVV10 the cycles don't settle, but swing, and their mean is given. Such swings need the model's uniform layer, and may not be real. Up to 400 °C the film is etched as RhO2 in only some functionals (375 to 400 °C in RPBE), so that may be their error. At 375 °C that gas's vapour pressure is about 1e-17 Pa in rev-vdW-DF2, 1e-23 Pa in r²SCAN+rVV10, 1e-18 Pa in optB88-vdW and 1e-5 Pa in RPBE. Near or below the simulated amounts of O*, DFT's layers rebuild the face or react, so their saturation is unsure, and a real face may go on reacting.", "rev-vdW-DF2": {"outcomes": {"50 to 175 °C": "no growth of Rh, with solid RhO2 favoured", "200 to 650 °C": "self-limited growth"}, "°C": [100, 150, 200, 250, 300, 350, 400], "Rh in a cycle": [0, 0, 2.8, 3.1, 2.9, 2.7, 2.3], "Rh from the precursor alone, with no sink for its carbon": [0, 0, 0, 0, 0, 0, 0], "Rh from the precursor alone, if its residues can form solids, and its carbon graphite, with no barrier": [0, 0.0087, 0, 0, 4.0, 12, 140], "C left in broken ligands by its first dose": [17, 17, 17, 17, 16, 14, 14], "at_175_°C_where_the_cycles_give_no_growth": {"left_on_each_nm2": {"O*": 10, "CCHCHC*": 4.3, "CCHCHCC*": 0.26}, "most_limiting_step": "RhO(chd)* → RhO* + chd*, in the dose and purge of Rh(MeCp)(chd). Its barrier on the bare face is 0.44 eV. Made ten times faster both ways, it raises the growth a few cycles later from 7.9e-05 to 0.00043, the most of 30 tried that pile up no residue. Over the last 20 of 200 more cycles the mean growth is 0.00025 with that haste, and 8.9e-05 without."}}, "r²SCAN+rVV10": {"outcomes": {"50 to 125 °C": "no growth of Rh, with solid RhO2 favoured", "150 °C": "no growth of Rh, with solid Rh2O3 favoured", "175 °C": "no growth of Rh, with solid RhO2 favoured", "200 °C": "no growth of Rh, with solid Rh2O3 favoured", "225 to 650 °C": "self-limited growth"}, "°C": [100, 150, 200, 250, 300, 350, 400], "Rh in a cycle": [0, 0, 0, 3.4, 3.2, 2.9, 2.9], "Rh from the precursor alone, with no sink for its carbon": [0, 0, 0, 0, 0, 0, 0], "Rh from the precursor alone, if its residues can form solids, and its carbon graphite, with no barrier": [0, 0, 0.015, 0, 1.3, 4.9, 28], "where_the_layer_swings_from_cycle_to_cycle_so_that_the_last_ones'_mean_is_given": "225 °C", "C left in broken ligands by its first dose": [18, 19, 19, 19, 17, 17, 16], "at_200_°C_where_the_cycles_give_no_growth": {"left_on_each_nm2": {"O*": 10, "CCHCHC*": 4.6, "CCHCHCC*": 0.066}, "most_limiting_step": "None was confirmed. Making O2* → O2(g) ten times faster both ways raises the growth a few cycles later from 0.00042 to 0.0019, the most of 24 tried that pile up no residue, but that gain fades. Over the last 20 of 200 more cycles the mean growth is 1.8e-05 with that haste, and 7.1e-05 without. No other step was followed so long."}}, "optB88-vdW": {"outcomes": {"50 to 175 °C": "no growth of Rh, with solid RhO2 favoured", "200 to 650 °C": "self-limited growth"}, "°C": [100, 150, 200, 250, 300, 350, 400], "Rh in a cycle": [0, 0, 1.7, 3.4, 3.3, 3.5, 3.5], "Rh from the precursor alone, with no sink for its carbon": [0, 0, 0, 0, 0, 0, 0], "Rh from the precursor alone, if its residues can form solids, and its carbon graphite, with no barrier": [0, 0.013, 0, 0.0078, 4.5, 9.1, 110], "C left in broken ligands by its first dose": [17, 18, 18, 17, 17, 17, 16], "at_175_°C_where_the_cycles_give_no_growth": {"left_on_each_nm2": {"O*": 10, "CCHCHC*": 3.8, "CCHCHCC*": 0.77}, "most_limiting_step": "O2* → O2(g), in the dose and purge of Rh(MeCp)(chd). Its barrier on the bare face is 1.97 eV. Made ten times faster both ways, it raises the growth a few cycles later from 7.6e-06 to 6.5e-05, the most of 29 tried that pile up no residue. Over the last 20 of 200 more cycles the mean growth is 6.4e-05 with that haste, and 8.6e-06 without."}}, "RPBE": {"outcomes": {"50 to 100 °C": "no growth of Rh, with solid RhO2 favoured", "125 to 350 °C": "no growth of Rh", "375 to 650 °C": "etching"}, "°C": [100, 150, 200, 250, 300, 350, 400], "Rh in a cycle": [0.0051, 0.012, 0.031, 0.04, 0.049, 0, -2.1], "Rh from the precursor alone, with no sink for its carbon": [0, 0, 0, 0, 0, 0, 0], "Rh from the precursor alone, if its residues can form solids, and its carbon graphite, with no barrier": [0, 0, 0, 0, 0, 0, 0], "C left in broken ligands by its first dose": [0, 0, 0, 0, 0, 0.0065, 0.012], "at_350_°C_where_the_cycles_give_no_growth": {"left_on_each_nm2": {"O*": 7.8}, "most_limiting_step": "Rh(MeCp)(chd)* + O* → Rh(cyclo[CH2CHCHCHCHCH])(MeCp)* + OH*, in the dose and purge of Rh(MeCp)(chd). Its barrier on the bare face is 0.11 eV. Made ten times faster both ways, it raises the growth a few cycles later from -0.0033 to 0.14, the most of 48 tried that pile up no residue. Over the last 20 of 200 more cycles the mean growth is 0.14 with that haste, and -0.0033 without."}}, "rev-vdW-DF2, if every adsorbate crowds every other": {"50 to 250 °C": "no growth of Rh, with solid C favoured", "275 to 300 °C": "self-limited growth, with solid C favoured", "325 °C": "no growth of Rh, with solid RhO2 favoured", "350 to 650 °C": "self-limited growth"}}, "one_simulated_cycle": {"about": "Cycle 3 of rev-vdW-DF2's simulation at 300 °C, on each nm². Only the largest amounts are given.", "doses": [{"dose": "Rh(MeCp)(chd)", "gases_given_off_less_taken_up": {"H2O(g)": 8.6, "Rh(MeCp)(chd)(g)": -2.9, "C6H6(g)": 2.9, "H2(g)": 1.6, "CO2(g)": 0.17, "CO(g)": 0.17}, "left_after_its_purge": {"C*": 3.9, "CCHCHCC*": 1.5, "CCHCHC*": 1.3, "O*": 0.71, "CCCHCHCC*": 0.051}}, {"dose": "O2", "gases_given_off_less_taken_up": {"O2(g)": -23, "CO2(g)": 17, "H2O(g)": 2.9}, "left_after_its_purge": {"O*": 9.8}}]}, "simulated_window_up_to_400_°C": {"rev-vdW-DF2": "200 to 400 °C", "r²SCAN+rVV10": "225 to 400 °C", "optB88-vdW": "200 to 400 °C", "RPBE": "none", "agreement": "The functionals disagree on whether there is one.", "rev-vdW-DF2, if every adsorbate crowds every other": "350 to 400 °C", "what the precursor's own deposition leaves of each window if its carbon can also become graphite with no barrier": {"rev-vdW-DF2": "200 to 275 °C", "r²SCAN+rVV10": "225 to 275 °C", "optB88-vdW": "200 to 250 °C"}, "caveat": "Within rev-vdW-DF2's window, a long dose of the precursor by itself favours solid C. It might go on decomposing on that solid, which the model can't show, so a real window may end far lower.", "solids_within_a_cycle": "At 300 °C rev-vdW-DF2 favours solid C after Rh(MeCp)(chd), by 0.67 eV an atom; and RhO2 after O2, by 0.44 eV an atom. The model keeps such atoms on top, for another dose to remove, so a real film may be less pure, or that solid."}}